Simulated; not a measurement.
{"formula": "AlAm3O5", "space_group": "I4/mcm", "property": "relaxed structure and formation energy", "method": {"name": "r²SCAN", "program": "dft", "known_error": "On compounds of Pa to Cm in our tests, with or without rVV10, it missed over 50 measured formation enthalpies by 0.07 to 0.08 eV per atom and 147 volumes by 2.2% on average."}, "notes": ["DFT took every step of the relaxation. No distortion of lower symmetry was looked for, except any that an order of spins or orbitals brings, so the crystal may be unstable against one.", "The values with spin–orbit coupling rest on a further run, with no atom moved and the spins started along c. All the others leave it out. With Pa to Cm we haven't tested the coupling's effect on the formation energy against measurement, and it can differ much between functionals and between programs.", "The hull is built from a list of measured and predicted phases of these elements, in the same method. Most of those were relaxed by a learned potential and then loosely by DFT, which in a few left the potential's cell as it was.", "In our tests the cohesive energies of Th to Cm missed by up to 1 eV per atom.", "The density takes Am's mass number as 243.", "The states at the Fermi level are averaged over about 0.1 eV.", "A label such as Am1 counts that element's sites, in the structure's order.", "The formation energy is relative to fcc Al, distorted double hcp Am (antiferromagnetic in r²SCAN, unlike the real metal) and O₂ molecules.", "Our list of phases has no other structure of this formula, so none was compared.", "Nearly all the compounds of Am from which the hull is built are copies of like elements' compounds, so a missing competing phase is likelier than usual.", "A partly filled 5f shell has several states in r²SCAN, and a calculation can end in one that is up to 0.1 eV per atom above the lowest, with another gap and another ranking of the magnetic orders. In our tests, r²SCAN's volumes for metals with moments on americium ran from 4 to 15% too large. In our tests against measurement, r²SCAN bound trivalent americium too weakly, by about 0.8 eV for each Am atom, and tetravalent by 0.4. So it can make americium divalent where it really isn't.", "The moments on americium are the spins alone, without the orbital moment. In trivalent americium, the usual kind, the orbital moment cancels the spin, so americium may really have no moment.", "Americium has no stable isotope, so this crystal is radioactive.", "DFT can miss strong correlation in the 5f bands of americium, so the real states at the Fermi level may be quite different.", "Without a U, r²SCAN can turn an insulating oxide or halide with moments into a metal.", "r²SCAN can give a metal moments that are too large, or that the real one lacks, and can choose the wrong order."], "caution": "Some of these results are doubtful; see the notes after them.", "values": {"formation_energy_eV_per_atom": -3.056, "energy_above_hull_meV_per_atom": 53, "cohesive_energy_eV_per_atom": 5.8, "band_gap_eV": 0.0, "states_at_fermi_level_per_eV_per_atom": 0.64, "unenhanced_sommerfeld_coefficient_mJ_per_K2_per_mol_of_atoms": 1.51, "density_g_per_cm3": 11.13, "volume_Å3_per_atom": 13.87, "magnetic_order": "ferromagnetic", "kind_of_order_is_decided_in_this_method": true, "net_moment_μB_per_formula_unit": 20.0, "formation_energy_with_spin_orbit_eV_per_atom": -3.049, "band_gap_with_spin_orbit_eV": 0.0, "states_at_fermi_level_with_spin_orbit_per_eV_per_atom": 0.83, "dimensions_of_bonding": 3, "is_polar": false, "nearest_neighbours_Å": {"Al–O": 1.76, "Am–O": 2.38}, "neighbours": {"Al": "4 O at 1.76 Å [AlO₄ tetrahedron, angles 102 to 113°]", "Am1": "10 O (2 at 2.79 and 8 at 2.80 Å)", "Am2": "8 O (2 at 2.38, 2 at 2.46 and 4 at 2.74 Å), 2 Al at 3.26 Å and 1 Am at 3.36 Å", "O1": "6 Am (4 at 2.46 and 2 at 2.79 Å)", "O2": "1 Al at 1.76 Å and 5 Am (1 at 2.38, 2 at 2.74 and 2 at 2.80 Å)"}, "lowest_mixture_of_other_formulas": [{"formula": "Al2Am3O7", "space_group": "I4/mmm", "share_of_atoms": 0.667, "formation_energy_eV_per_atom": -3.251, "structure_is_by_analogy": true}, {"formula": "AmO", "space_group": "P6_3mc", "share_of_atoms": 0.333, "formation_energy_eV_per_atom": -2.827, "structure_is_by_analogy": true}], "energy_above_that_mixture_meV_per_atom": 53}, "structure": {"cell": {"a": 6.689, "c": 11.157}, "sites": [["Al", "4b", 0, 0.5, 0.25], ["Am", "4a", 0, 0, 0.25], ["Am", "8h", 0.1776, 0.6776, 0], ["O", "4c", 0, 0, 0], ["O", "16l", 0.1442, 0.6442, 0.3492]], "relaxed_in": "r²SCAN", "before_relaxation": {"source": "a guess, made by putting other elements into another crystal's structure, with its cell estimated from like compounds, by learned potentials and a fit to DFT's volumes", "space_group": "I4/mcm", "cell": {"a": 6.658, "c": 11.018}, "sites": [["Al", "4b", 0, 0.5, 0.25], ["Am", "4a", 0, 0, 0.25], ["Am", "8h", 0.1763, 0.6763, 0], ["O", "4c", 0, 0, 0], ["O", "16l", 0.1439, 0.6439, 0.3507]]}}, "notes_on_the_results": {"notes": ["Through its 4 O, Al shares edges with 8 Am, and corners with 4 Am. Through its 10 O, Am1 shares faces with 8 Am, edges with 4 Al and 4 Am, and corners with 10 Am. Through its 8 O, Am2 shares faces with 9 Am, edges with 2 Al, and corners with 2 Al and 6 Am.", "The relaxed crystal is itself among the listed phases, one built by analogy with a form of Eu₃AlO₅.", "Spin–orbit coupling's change in the states at the Fermi level is so large that it may come from a sharp peak in the density of states, and is then unreliable."]}, "run_times": {"relaxation_and_ground_state": ["r²SCAN single point, 8 runs (18 atoms, spin-polarised): from 25 s (75 k-points, light settings) to 78 s (128 k-points, light settings) on 4 vCPUs (Intel Xeon), summing to 6.5 min.", "r²SCAN single point, 11 runs (spin-polarised): from 15 s (36 atoms, 54 k-points, light settings) to 87 s (36 atoms, 216 k-points) on 16 vCPUs, summing to 8.5 min.", "r²SCAN relaxation, 2 runs (spin-polarised): 1.9 min (18 atoms, 200 k-points, 6 steps) and 32 min (36 atoms, 216 k-points, 11 steps) on 16 vCPUs (Intel Xeon).", "r²SCAN single point with band energies, 2 runs (18 atoms, 432 k-points, spin-polarised): 35 s (bands at 3 k-points) and 68 s (bands at 90 k-points) on 16 vCPUs (Intel Xeon).", "r²SCAN single point with density of states (18 atoms, 75 k-points, 600-point k-mesh for the density of states, spin-polarised): 28 s on 16 vCPUs (Intel Xeon).", "r²SCAN+SOC single point with density of states (18 atoms, 75 k-points, 600-point k-mesh for the density of states): 7.1 min on 16 vCPUs (Intel Xeon).", "Together these used 14 vCPU-hours."]}}